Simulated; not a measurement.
{"formula": "InBr2F", "space_group": "C2/m", "property": "band gap", "method": {"name": "HSE06, without phonons or spin–orbit coupling, but for the values that name the coupling", "program": "dft", "known_error": "In our tests on 31 oxides and halides of Zn, Cd, Ga, In, Ge, Sn or Sb, HSE06's gap was nearly always narrower than the measured one, by 0.55 eV on average."}, "notes": ["Coordinates of k are in the reciprocal axes of the conventional cell."], "values": {"band_gap_eV": 3.9, "gap_type": "indirect", "valence_top_at": "zone-boundary point k = (0, 1, 0)", "conduction_bottom_at": "Γ", "least_direct_gap_eV": 4.08, "least_direct_gap_at": "Γ", "band_gap_with_spin_orbit_eV": 3.88}, "structure": {"cell": {"a": 6.769, "b": 10.487, "c": 6.667, "beta": 108.02}, "sites": [["In", "4g", 0, 0.162, 0], ["Br", "8j", 0.2405, 0.1726, 0.7498], ["F", "4i", 0.1557, 0, 0.1678]], "relaxed_in": "r²SCAN+rVV10", "starting_structure": "a calculated one, made by putting other elements into a structure from the Materials Project or the Crystallography Open Database and relaxing it with the learned potential PET-OMat"}, "ground_state": {"method": "r²SCAN+rVV10", "program": "dft", "energy_above_hull_meV_per_atom": 53, "band_gap_eV": 3.2, "magnetic_order": "none"}, "notes_on_the_results": {"notes": ["The gap with spin–orbit coupling is HSE06's, less the 0.02 eV that the coupling takes from the gap in r²SCAN on this structure.", "The remaining notes are on the crystal's structure and ground state.", "Another structure of this formula, one from Alexandria in space group Immm, lies 45 meV per atom below the crystal."]}, "run_times": {"this_property": ["HSE06 single point with band energies (8 atoms, 3×3×3 k-mesh, bands at 7 k-points): 12 s on 16 vCPUs (Intel Xeon).", "r²SCAN single point, 2 runs (8 atoms): 11 s (45 k-points) and 23 s (180 k-points) on 4 vCPUs (Intel Xeon).", "r²SCAN single point with band energies, 2 runs (8 atoms, 45 k-points): 8 s (bands at 10 k-points) and 24 s (bands at 75 k-points) on 4 vCPUs (Intel Xeon).", "r²SCAN+SOC single point with band energies (8 atoms, 45 k-points, with a search for the band edges over many further k-points): 8 s on 16 vCPUs (Intel Xeon).", "Together these used 9.7 vCPU-minutes.", "Of these, the runs added for a study of the band edges with spin–orbit coupling (methods run: r²SCAN, r²SCAN+SOC) used 6.5 vCPU-minutes.", "A calculation may also rest on runs that weren't added for it."]}}